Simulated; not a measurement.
{"formula": "Cu2CdSiTe2S2", "space_group": "Fmm2", "property": "infrared spectrum", "method": {"name": "r²SCAN, from the harmonic vibrations at Γ and the Born charges", "program": "dft", "known_error": "In our tests of r²SCAN on 200 measured infrared and Raman lines of 41 crystals, half of the frequencies were within 1.6% and nine in ten within 7%, soft ones worst, but no intensity was compared with a measurement."}, "notes": ["By symmetry, the optical modes are 3A2, seen in Raman spectra alone; and 6A1 + 6B1 + 6B2, seen in both Raman and infrared spectra.", "Only a few kinds of bond are examined in naming a mode's motion, so it may also stretch others.", "The lines are at their harmonic, transverse frequencies. Stability away from Γ wasn't calculated. Intensities are areas, averaged over directions and for a mole of the formula as it's written. A relative one has the largest as 100, and is null where symmetry forbids the line. Brackets give the direction of the field that is absorbed. Only the main shares of the kinetic energy are given.", "The values leave out spin–orbit coupling.", "The remaining notes are on the crystal's structure and ground state.", "r²SCAN puts Cu's and Ag's filled d levels too high, so such a compound's gap is typically 0.6 to 1.1 eV too narrow, and can close."], "structure": {"cell": {"a": 8.194, "b": 8.265, "c": 11.006}, "sites": [["Cu", "8b", 0.25, 0.25, 0], ["Cd", "4a", 0, 0, 0.2079], ["Si", "4a", 0, 0, 0.7114], ["Te", "8c", 0, 0.231, 0.859], ["S", "8d", 0.2143, 0, 0.5947]], "relaxed_in": "r²SCAN", "starting_structure": "a calculated one from the Open Quantum Materials Database"}, "values": {"infrared_active_lines": 18, "strongest_line_cm-1": 437, "its_intensity_km_per_mol": 644, "total_intensity_km_per_mol": 1975, "highest_polar_longitudinal_frequency_cm-1": 462, "lines": [{"frequency_cm-1": 45, "symmetry": "B2 (∥ b)", "relative_intensity": 1, "raman_active": true, "kinetic_energy": "Cu 41%, Te 25%, Cd 25%"}, {"frequency_cm-1": 45, "symmetry": "B1 (∥ a)", "relative_intensity": 1, "raman_active": true, "kinetic_energy": "Cd 60%, Te 16%"}, {"frequency_cm-1": 67, "symmetry": "A2", "relative_intensity": null, "raman_active": true, "kinetic_energy": "Cu 71%, Te 28%"}, {"frequency_cm-1": 72, "symmetry": "A1 (∥ c)", "relative_intensity": 0, "raman_active": true, "kinetic_energy": "Cd 56%, Te 28%"}, {"frequency_cm-1": 94, "symmetry": "B2 (∥ b)", "relative_intensity": 0, "raman_active": true, "kinetic_energy": "Cu 48%, Te 46%"}, {"frequency_cm-1": 100, "symmetry": "B1 (∥ a)", "relative_intensity": 1, "raman_active": true, "kinetic_energy": "Cu 82%"}, {"frequency_cm-1": 135, "symmetry": "A1 (∥ c)", "relative_intensity": 6, "raman_active": true, "kinetic_energy": "Cu 70%, Te 26%"}, {"frequency_cm-1": 142, "symmetry": "B2 (∥ b)", "relative_intensity": 8, "raman_active": true, "kinetic_energy": "Cu 48%, Cd 32%, Te 19%"}, {"frequency_cm-1": 154, "symmetry": "B1 (∥ a)", "relative_intensity": 20, "raman_active": true, "kinetic_energy": "Cu 51%, S 19%"}, {"frequency_cm-1": 157, "symmetry": "A2", "relative_intensity": null, "raman_active": true, "kinetic_energy": "Te 72%, Cu 26%"}, {"frequency_cm-1": 161, "symmetry": "A1 (∥ c)", "relative_intensity": 3, "raman_active": true, "kinetic_energy": "Te 77%, Cd 21%"}, {"frequency_cm-1": 164, "symmetry": "B2 (∥ b)", "relative_intensity": 6, "raman_active": true, "kinetic_energy": "Te 52%, Cd 24%, Cu 24%"}, {"frequency_cm-1": 177, "symmetry": "B1 (∥ a)", "relative_intensity": 4, "raman_active": true, "kinetic_energy": "S 28%, Te 28%, Cu 24%"}, {"frequency_cm-1": 231, "symmetry": "B1 (∥ a)", "relative_intensity": 14, "raman_active": true, "kinetic_energy": "S 84%"}, {"frequency_cm-1": 234, "symmetry": "A1 (∥ c)", "relative_intensity": 7, "raman_active": true, "kinetic_energy": "S 74%, Te 19%"}, {"frequency_cm-1": 242, "symmetry": "B2 (∥ b)", "relative_intensity": 16, "raman_active": true, "kinetic_energy": "S 77%, Cu 18%"}, {"frequency_cm-1": 264, "symmetry": "A2", "relative_intensity": null, "raman_active": true, "kinetic_energy": "S 97%"}, {"frequency_cm-1": 286, "symmetry": "A1 (∥ c)", "relative_intensity": 5, "raman_active": true, "kinetic_energy": "S 76%, Si 17%"}, {"frequency_cm-1": 357, "symmetry": "B2 (∥ b)", "relative_intensity": 41, "raman_active": true, "kinetic_energy": "Si 89%"}, {"frequency_cm-1": 432, "symmetry": "A1 (∥ c)", "relative_intensity": 73, "raman_active": true, "kinetic_energy": "Si 66%, S 32%", "motion": "stretches Si–S"}, {"frequency_cm-1": 437, "symmetry": "B1 (∥ a)", "relative_intensity": 100, "raman_active": true, "kinetic_energy": "Si 59%, S 41%", "motion": "stretches Si–S"}]}, "ground_state": {"method": "r²SCAN", "program": "dft", "energy_above_hull_meV_per_atom": 77, "magnetic_order": "none"}, "notes_on_the_results": {"notes": ["The Born charges, as means over directions and each element's atoms, are 0.83 for Cu, 2.41 for Cd, 2.70 for Si, −1.28 for Te and −2.11 for S. A line's dipole needn't follow from the mean Born charges, since their principal values run from −1.84 to −0.60 for Te and from −3.10 to −1.53 for S."]}, "run_times": {"this_property": ["r²SCAN DFPT Γ-point phonons, permittivity and Born charges with their ground state (8 atoms, 200 k-points, further k-points of its own for the field's response): 84 s on 16 vCPUs (AMD EPYC)."]}}